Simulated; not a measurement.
{"fragment": "H", "formula": "H", "covered_by": "C*, 15 in the cell, or 11.1 a nm²", "face": "Mo₃Si(110)", "about": "Part of a network of reactions for the thermal atomic layer deposition of Mo3Si on itself. The slab was cut from the crystal at rev-vdW-DF2's lattice (a = 4.891 Å), and is 6.7 Å thick, with its lowest 44% of atoms held and Si outermost. In rev-vdW-DF2 it had the lowest surface energy of 15 endings of 5 low-index faces that aren't polar, each in its smallest cell, at chemical potentials midway between those of the film's equilibria with its two neighbouring solids. In rev-vdW-DF2's tests of this slab with Cl, CO and an adatom, a finer k-mesh than the energies' moved an energy of adsorption by up to 0.008 eV (0.5%), a wider cell (where the site was the same) by 0.005 eV (0.3%), and more held layers by 0.05 eV (3.1%), where the percentages are of those energies' mean size.", "method": "Plane-wave PAW DFT in our DFT code. rev-vdW-DF2 made the structures and vibrations, from starts that learned potentials proposed, and r²SCAN+rVV10, optB88-vdW and RPBE are single points on those structures. optB88-vdW is close kin to rev-vdW-DF2, so their agreement shows little. RPBE has no dispersion, so it binds large fragments too weakly, to the slab and to each other. A star marks what is adsorbed. Energies are electronic, with no zero-point energy unless they say so. PET-MAD ran with D3 dispersion. The slab is Mo48Si24, with its lowest 32 atoms held, in a cell of 1.35 nm² by 22.5 Å, with a dipole correction. Its k-mesh is 2×2 shifted for structures and 3×3 shifted for energies, which are extrapolated from a Gaussian smearing of 0.2 eV. Each energy had a search for lower electronic states. rev-vdW-DF2's also tested for a magnet, and the other methods have spin only where it found one. In a bond or a structure the slab's atoms are marked (s) and the layer's (l), and z is from the slab's highest atom under the layer alone. Atoms count as bonded within 1.22 times the sum of their covalent radii plus 0.1 Å, and hollows of different stacking aren't told apart. Wavenumbers are with the slab held still, so by the reduced mass the stretch of a bond to one of its atoms is too low, by up to about half where that atom is much the lighter. The layer is held still too, so the stretch of a heavy atom's bond to one of its light atoms can be several times too low. The layer's copies are spectators, and whatever the equation names is added to them. Every structure has that same count, which stay whole on the slab but are arranged anew, and its energy is taken against the layer alone, as its own search arranged it, which needn't be the lowest way. What is added can squeeze the spectators into the rest of a small cell, which can cost more than on a wide face at this coverage. Only a metal atom that is added, bare or in a complex, may bond to spectators, and not if one of its ligands is their like. Any other bond to one counts as another species, and so as another step. Whether such a layer would form, or last at a process's temperature, isn't tested here.", "the_layer_alone_in_rev-vdW-DF2": {"copies_by_their_bonds": {"C to 2 Mo and 2 Si": 6, "C to 5 Mo and 1 Si": 3, "C to 4 Mo and 1 Si": 3, "C to 3 Mo and 1 Si": 2, "C to 2 Mo and 1 Si": 1}, "copies_under_a_slab_atom": 7, "it_rebuilds_the_face": "It moves atoms of the slab by up to about 1.6 Å."}, "known_errors": ["Against 9 binding energies of H, O and small molecules on Ru, Rh and Ir, derived from measurements, the mean absolute error was 0.33 eV (29% of the mean size) in rev-vdW-DF2, 0.49 (43%) in r²SCAN+rVV10, 0.33 (29%) in optB88-vdW and 0.29 (25%) in RPBE. In rev-vdW-DF2, all of them were too strong. RPBE's error is mostly that of NH₃ and two alkanes, which it binds too weakly or not at all. In rev-vdW-DF2, 7 differences between them of over 0.2 eV (0.61 on average) were 25% off, and 100% had the right sign. So rev-vdW-DF2 missed our pass mark (0.2 eV and 25%, with differences under 50% off and 85% right in sign). Trends between faces are barely tested. No measured case had a halogen, a precursor or a large ligand, or was on Mo or a compound.", "That check is of clean faces. Among spectators only two values were checked, water's binding among O on Ru and CO's barrier to burning among O on Rh (with 0.44 of a layer, against the measured 0.5), and the mean absolute error was 0.18 eV (20% of the mean size) in rev-vdW-DF2, 0.33 (37%) in r²SCAN+rVV10, 0.18 (21%) in optB88-vdW and 0.27 (30%) in RPBE. These are too few for a pass.", "A lower arrangement may exist. A fragment that is no step's reactant has seldom had such a start.", "Of 161 random states and tops on covered faces, a search twice as long from another seed found one lower by over 0.1 eV for 29 (18%), by 1.12 eV at most, and only a higher one for 25. It found one for 1 of the 2 that had none.", "In 14 random cases with no spin in the narrower cells, VASP's r²SCAN+rVV10 gave the saddles' heights over their two ends within 0.008 eV of this program's on average (1.0% of their mean size), and 0.04 eV at worst."], "search": "The learned potential PET-MAD relaxed 120 starts, and then 96 changes to the lowest. Some were set aside, as two spectators came within bonding distance (64 starts); it bonded to a spectator (5 starts); one of the slab's atoms left its site (1 start). Another learned potential relaxed the lowest again. DFT relaxed 6 of the proposed structures. The given state is from one that was taken from the path of a step.", "reaction": "0.5 H2(g) → H*", "its_energy_eV": {"covered": {"rev-vdW-DF2": -0.37, "r²SCAN+rVV10": -0.44, "optB88-vdW": -0.41, "RPBE": -0.33, "range": "0.11 eV, 28% of their mean size (0.07 eV without RPBE)", "signs": "agree"}, "clean": {"rev-vdW-DF2": -0.09, "r²SCAN+rVV10": -0.14, "optB88-vdW": -0.02, "RPBE": 0.07}}, "rise_from_the_clean_face_eV": {"rev-vdW-DF2": -0.28, "r²SCAN+rVV10": -0.3, "optB88-vdW": -0.39, "RPBE": -0.4, "range": "0.12 eV, 35% of their mean size (0.11 eV without RPBE)", "signs": "agree"}, "in_rev-vdW-DF2": {"bonded": "H to 1 Si", "bonded_on_the_clean_face": "H to 3 Mo", "bonds_to_the_slab_Å": {"H1–Si(s)": [1.5]}, "bader_charge_e": -0.63, "work_function_eV": {"the_layer_alone": 4.9, "with_it": 4.97}, "wavenumbers_cm-1": "606 666 2051", "to_the_nearest_spectators_Å": ["H1–C(l) 2.84", "H1–C(l) 2.87", "H1–C(l) 2.91"], "structure_Å": "H1 0.00 0.00 1.09; Si(s) 0.31 0.37 -0.33; C(l) -1.04 -0.28 -1.54; C(l) 0.47 2.17 -0.73; C(l) 2.06 0.06 -0.96"}, "notes_on_the_results": {"doubts": ["H*, with the layer, moves an atom of the slab by about 1.48 Å, so it doesn't simply lie on the face as that was cut."]}, "run_times": ["a search for a fragment's layers with the learned potential PET-MAD (92 atoms): 2,992 s on 16 vCPUs (AMD EPYC).", "anneals by molecular dynamics, and relaxations with a learned potential, and not DFT (87 atoms): 135 s on one shared H100.", "relaxations with a learned potential, and not DFT, 2 runs (87 to 88 atoms): 2 s each on one shared H100.", "rev-vdW-DF2 relaxation of a slab in our DFT code, 11 runs (87 to 88 atoms): 71 to 415 s each on 16 vCPUs (AMD EPYC, Intel Xeon).", "rev-vdW-DF2 single point on a slab in our DFT code, with a search for lower electronic states, 6 runs (87 to 88 atoms): 23 to 624 s each on 16 vCPUs (AMD EPYC, Intel Xeon).", "a search for a fragment's poses with the learned potential PET-MAD (73 atoms): 51 s on 16 vCPUs (AMD EPYC).", "a search for a fragment's poses among spectators with the learned potential PET-MAD (88 atoms): 1,131 s on 16 vCPUs (Intel Xeon).", "r²SCAN+rVV10 single point on a slab in our DFT code, with a search for lower electronic states, 3 runs (87 to 88 atoms): 211 to 377 s each on 16 vCPUs (AMD EPYC, Intel Xeon).", "optB88-vdW single point on a slab in our DFT code, with a search for lower electronic states, 3 runs (87 to 88 atoms): 56 to 134 s each on 16 vCPUs (AMD EPYC, Intel Xeon).", "RPBE single point on a slab in our DFT code, with a search for lower electronic states, 3 runs (87 to 88 atoms): 42 to 125 s each on 16 vCPUs (AMD EPYC, Intel Xeon).", "rev-vdW-DF2 force constants of an adsorbate by finite differences in our DFT code (88 atoms): 280 s on 16 vCPUs (Intel Xeon)."]}